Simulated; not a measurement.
{"formula": "BaSrZn2O2Se2", "space_group": "P3m1", "property": "surface energy and band edges", "of": {"face": "(1 0 -1 1)", "terminations": ["Zn, with Se at 0.37 Å beneath it as cut", "O, with Ba at 0.38 Å beneath it as cut"]}, "method": {"name": "r²SCAN on a slab", "program": "dft"}, "notes": ["The slab's two sides differ, so its energy and stress are their means, and any pair of numbers is in the order of the terminations.", "The slab is bare and stoichiometric. A learned potential (PET-OMat) chose its cut.", "The remaining notes are on the crystal's structure and ground state.", "The gap in r²SCAN is typically 20 to 30% too narrow, by our tests."], "caution": "Some of these results are doubtful; see the notes after them.", "structure": {"cell": {"a": 4.091, "c": 12.048}, "sites": [["Ba", "1a", 0, 0, 0], ["Sr", "1b", "1/3", "2/3", 0.4996], ["Zn", "1c", "2/3", "1/3", 0.2891], ["Zn", "1c", "2/3", "1/3", 0.7716], ["O", "1c", "2/3", "1/3", 0.4456], ["O", "1c", "2/3", "1/3", 0.9285], ["Se", "1a", 0, 0, 0.6974], ["Se", "1b", "1/3", "2/3", 0.2145]], "relaxed_in": "r²SCAN", "starting_structure": "a calculated one from the Open Quantum Materials Database", "slab": {"atoms": 48, "thickness_A": 20.4, "surface_cell": {"a": 4.09, "b": 12.72, "gamma": 80.7}}}, "values": {"mean_surface_energy_J_per_m2": null, "ionisation_energy_eV": null, "electron_affinity_eV": null}, "ground_state": {"method": "r²SCAN", "program": "dft", "energy_above_hull_meV_per_atom": 24, "magnetic_order": "none"}, "notes_on_the_results": {"notes": ["As cut, the slab has an electric field inside, from a polar cut or from charge that passes between its sides, and it wasn't relaxed. Another termination of this face needn't have one. Such a field tilts a slab's levels, and makes its energy depend on its thickness. So its figures are unreliable, and none is given as a value.", "The cut breaks 3.9 Ba–Se (3.50 Å), 3.9 Zn–Se (2.53 Å), 1.9 Ba–O (2.51 Å), 1.9 Sr–O (2.45 Å) and 1.9 Sr–Se (3.36 Å) bonds per nm², for the two new faces together."], "on_the_method": {"known_error": "None applies, since it gives no value."}}, "run_times": {"this_property": ["The learned potential PET-OMat, first guess at the structure, which DFT may not use (8 atoms): 9 s on 4 vCPUs (AMD EPYC).", "The learned potential PET-OMat, screening and relaxations of candidate slabs, 4 runs (at most 128 atoms): from 31 s (1 face) to 3.7 min (12 faces) on 16 vCPUs (AMD EPYC), summing to 7.1 min.", "r²SCAN relaxation in a fixed cell, 4 runs (cell with vacuum): from 30 s (24 atoms, 8 k-points, 6 steps) to 1.7 min (72 atoms, 6 k-points, 5 steps) on 16 vCPUs (Intel Xeon), summing to 4.5 min.", "r²SCAN single point, 6 runs (cell with vacuum): from 18 s (48 atoms, 6 k-points) to 57 s (48 atoms, 10 k-points) on 16 vCPUs, summing to 3.5 min.", "r²SCAN single point, 7 runs: from 9 s (8 atoms, 72 k-points) to 39 s (24 atoms, 3 k-points, cell with vacuum) on 4 vCPUs (Intel Xeon), summing to 2.8 min.", "r²SCAN single point with band energies, 2 runs (cell with vacuum): 85 s (40 atoms, 10 k-points, bands at 21 k-points) and 3.6 min (72 atoms, 6 k-points, bands at 17 k-points) on 16 vCPUs (Intel Xeon).", "r²SCAN single point with band energies, 2 runs (8 atoms, bands at 1 k-point): 8 s (72 k-points) and 12 s (50 k-points) on 4 vCPUs (Intel Xeon).", "HSE06 single point (8 atoms, 72 k-points): 11 s on 16 vCPUs (AMD EPYC).", "HSE06 single point, 2 runs (cell with vacuum): 37 s (24 atoms, 3 k-points) and 95 s (48 atoms, 2 k-points) on 16 vCPUs (Intel Xeon).", "Together these used 6.2 vCPU-hours.", "These runs were for 4 cuts of its faces together."]}}